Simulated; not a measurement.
{"formula": "Cd2GeSiAs4", "space_group": "I-4", "property": "point defect", "of": {"defect": "Si on Ge's site"}, "method": {"name": "DD-RSH-CAM supercell at one k-point, with the atoms held where r²SCAN+rVV10 left them after a search in PBEsol, and corrected for its size", "program": "VASP 6.6.1, with our DFT code for the band gap and the permittivities, and pydefect 0.10.1 for the correction", "known_error": "This sort of defect wasn't checked systematically, but donors' levels deeper than 0.1 eV were 0.4 eV from measured ones on average, and anion vacancies' 0.2 eV."}, "notes": ["Charges from +2 to −2 were calculated, in a supercell of 48 atoms whose images lie 10.9 Å apart. There, at one mean-value k-point, away from Γ, VASP relaxed 17 defect structures with PBEsol, and then, with r²SCAN+rVV10, the best at each charge that the defect held. A relaxation stops, often at its first step in the second functional, once it is predicted to gain under 4 meV more in the first or 8 meV in the second, and that gain is counted. One that runs out of steps may have up to 50 meV left. The size correction (after Kumagai and Oba) uses a static permittivity of 14.9 to 15.0 by axis.", "An electron that might trap itself beside it wasn't sought. Only the nearest neighbours are listed, so longer bonds may be left out."], "caution": "The crystal's structure or ground state is in some doubt; see the notes after the results.", "structure": {"cell": {"a": 5.927, "c": 11.061}, "sites": [["Cd", "2a", 0, 0, 0], ["Cd", "2c", 0, 0.5, 0.25], ["Ge", "2b", 0, 0, 0.5], ["Si", "2d", 0, 0.5, 0.75], ["As", "8g", 0.2158, 0.2557, 0.6278]], "relaxed_in": "r²SCAN+rVV10", "starting_structure": "a calculated one from the Open Quantum Materials Database"}, "values": {"host_band_gap_eV": 1.09, "stable_charges": [0], "transition_levels": []}, "ground_state": {"method": "r²SCAN+rVV10", "program": "our DFT code", "energy_above_hull_meV_per_atom": 0, "magnetic_order": "none"}, "notes_on_the_results": {"notes": ["VASP then ran DD-RSH-CAM on one of the defect's structures and on the perfect cell, with the atoms held. Those are the states that were stable in r²SCAN or might become so, and the hybrid hasn't tested any other charge. The valence-band top is the perfect cell's highest level, moved by r²SCAN's step from its k-point to the true top, and the gap of 1.1 eV is DD-RSH-CAM's by our DFT code. DD-RSH-CAM's share of exact exchange falls from 100% at short range to 8% at long range, which is the inverse of the crystal's electronic permittivity, and is half way between at 0.4 Å.", "The defect is neutral at every Fermi level, with no level found in the gap. No positive state was found to be stable in the gap. No negative state was found to be stable in the gap.", "Counting from the valence-band top, the study from r²SCAN+rVV10's energies, in HSE06's gap of 1.0 eV, has no level in the gap.", "At a charge of 0, it has 4 As at 2.36 Å, where Ge had 4 As at 2.44 Å.", "The remaining notes are on the crystal's structure and ground state.", "At its size, the gap in r²SCAN+rVV10 is typically 20 to 40% too narrow, by our tests, and can be under half the real one."]}, "run_times": {"this_property": ["Our DFT code, r²SCAN DFPT permittivity and Born charges with their ground state (8 atoms, 200 k-points, further k-points of its own for the field's response): 1.8 min on 16 vCPUs (AMD EPYC).", "Our DFT code, RPA@r²SCAN dielectric matrix at one q-point with its ground state (8 atoms, 4 k-points, 811 empty bands, 150 eV screening cutoff): 14 s on 16 vCPUs (AMD EPYC).", "Our DFT code, DD-RSH-CAM single point (8 atoms, 75 k-points): 47 s on 16 vCPUs (AMD EPYC).", "Our DFT code, DD-RSH-CAM's screened stand-in single point with band energies (8 atoms, 75 k-points, bands at 2 k-points): 77 s on 16 vCPUs (AMD EPYC).", "Our DFT code, r²SCAN single point, 2 runs (8 atoms): 8 s (4×4×4 k-mesh) and 16 s (200 k-points) on 4 vCPUs (AMD EPYC).", "Our DFT code, r²SCAN single point with band energies, 3 runs (8 atoms): from 13 s (128 k-points, bands at 3 k-points) to 30 s (128 k-points, bands at 97 k-points) on 4 vCPUs (AMD EPYC), summing to 56 s.", "Our DFT code, HSE06 single point with band energies (8 atoms, 75 k-points, bands at 2 k-points): 71 s on 16 vCPUs (AMD EPYC).", "Our DFT code, r²SCAN DFPT Γ-point phonons, permittivity and Born charges with their ground state (8 atoms, 200 k-points, further k-points of its own for the field's response): 2.4 min on 16 vCPUs (AMD EPYC).", "pydefect, finite-size charge corrections, 14 runs: 2 to 3 s each on 4 vCPUs (AMD EPYC), summing to 37 s.", "Its runs, timed or not, include those on the perfect crystal, and the semilocal search for the defect's structures."]}}